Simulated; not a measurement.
{"formula": "K4TlF5", "space_group": "I4/m", "property": "effective masses", "method": {"name": "r²SCAN without spin–orbit coupling or phonons, as the bare bands' conductivity masses, averaged over each edge's carriers at 300 K", "program": "The DFT code and BoltzTraP2 26.3.1", "known_error": "Without spin–orbit coupling, masses in compounds of Tl, Pb, Bi, Po or At can be far off, and in our tests on two lead chalcogenides were about four times the measured ones or more."}, "notes": ["A carrier's mass is the harmonic mean over directions.", "The distance to the next band is the least at one k-point, among the states within 0.1 eV of the edge.", "Spin–orbit coupling on its heavy atoms can change the masses markedly.", "Coordinates of k are in the reciprocal axes of the conventional cell.", "The remaining notes are on the crystal's structure and ground state.", "Without spin–orbit coupling, the gap in r²SCAN of a halide of Tl or Pb is typically about 10% too narrow.", "With spin–orbit coupling a gap in r²SCAN is usually too narrow, so it needn't be nearer the real one than the gap without."], "structure": {"cell": {"a": 8.493, "c": 5.373}, "sites": [["K", "8h", 0.199, 0.3972, 0], ["Tl", "2a", 0, 0, 0], ["F", "2b", 0, 0, 0.5], ["F", "8h", 0.1034, 0.6919, 0]], "relaxed_in": "r²SCAN", "starting_structure": "a calculated one from the Alexandria database"}, "values": {"electron_mass_mₑ": 1.1, "electron_masses_by_direction_mₑ": {"in the ab plane": 1.2, "along c": 1.1}, "electron_density_of_states_mass_mₑ": 2.0, "effective_density_of_conduction_states_at_300_K_per_cm3": 7.3e+19, "conduction_bottom_at": "zone-boundary point k = (0.5, 0.5, 0)", "distance_to_the_next_conduction_band_eV": 0.51, "hole_mass_mₑ": 1.3, "hole_masses_by_direction_mₑ": {"in the ab plane": 23, "along c": 0.47}, "hole_density_of_states_mass_mₑ": 5.6, "effective_density_of_valence_states_at_300_K_per_cm3": 3.3e+20, "valence_top_at": "zone-boundary point k = (0.5, 0.5, 0.5)", "distance_to_the_next_valence_band_eV": 1.94}, "ground_state": {"method": "r²SCAN", "program": "dft", "energy_above_hull_meV_per_atom": 11, "magnetic_order": "none"}, "run_times": {"this_property": ["r²SCAN single point with band energies (10 atoms, 45 k-points, bands at 42 k-points): 10 s on 4 vCPUs (Intel Xeon).", "r²SCAN single point with band energies, 4 runs (10 atoms, 45 k-points): from 7 s (bands at 263 k-points) to 14 s (bands at 320 k-points) on 16 vCPUs (Intel Xeon), summing to 42 s.", "BoltzTraP2, band interpolation and Boltzmann transport (10 atoms, 3 bands, 534 irreducible k-points): 4 s on 4 vCPUs (AMD EPYC).", "Together these used 12 vCPU-minutes."]}}